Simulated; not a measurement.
{"formula": "Ca3Pd4In2", "space_group": "C2/m", "property": "optical response and colour of a metal", "method": {"name": "r²SCAN", "program": "dft", "known_error": "In our tests on 21 metals, its reflectance near 633 nm missed the measured one by 4 percentage points in the median, but by 19 to 28 in copper, TiN and AuAl₂, and in an earlier test by 38 in VN."}, "notes": ["The spectrum is that of independent particles, without local fields or spin–orbit coupling. The free electrons' damping isn't calculated, but taken as 0.1 eV. The transitions between bands are smeared by 0.1 eV, and their lifetimes, which would smooth peaks and dips, are left out.", "A reflectance is a flat surface's at normal incidence, and the colour is that of its mirror reflection in daylight. They and ε are means over polarisations. The film is free-standing and has that mean ε, and the sunlight is AM1.5G. The sphere is far smaller than the wavelength, and a value for a range is a mean over photon energy.", "The lowest plasmon is taken as the first energy at which ε₁ rises through zero with an ε₂ under 2, or under 5 if that zero is sharp. The strongest peak of energy loss can lie far higher. Over 8 eV ε₁ often grazes zero, so the plasmon can be many eV wide, and another zero could have counted. Its energy hasn't been tested against measurement."], "values": {"unscreened_plasma_energy_of_free_electrons_eV": 5.02, "least_unscreened_plasma_energy_over_polarisations_eV": 3.63, "polarisation_of_plasmon_and_onset": "in the direction in which the crystal conducts best", "lowest_plasmon_eV": 10.34, "interband_onset_eV": null, "reflectance_percent": {"450 nm": 47, "550 nm": 55, "633 nm": 58, "650 nm": 58}, "permittivity_at_633_nm": {"ε1": -4.7, "ε2": 7.2}, "interband_ε2": {"0.5 eV": 67, "0.75 eV": 43, "1 eV": 20, "1.25 eV": 10, "1.5 eV": 7.0, "2 eV": 7.1, "3 eV": 5.9, "5 eV": 4.6}, "plasmonic_quality_−ε1/ε2_at_633_nm": 0.66, "colour_CIELAB": {"L*": 79, "a*": 0, "b*": 8, "C*": 8}, "sunlight_absorbed_by_an_opaque_piece_percent": 35, "daylight_through_a_10_nm_film_percent": 47, "width_of_hyperbolic_range_eV": 0.0, "absorption_of_a_small_sphere_in_water_um2_per_um3": {"400 to 700 nm": 32, "700 to 1350 nm": 7.1}, "mean_interband_ε2_from_800_to_2500_nm": 26}, "structure": {"cell": {"a": 10.257, "b": 4.514, "c": 8.856, "beta": 96.44}, "sites": [["Ca", "2a", 0, 0, 0], ["Ca", "4i", 0.3734, 0, 0.6113], ["Pd", "4i", 0.0847, 0, 0.6326], ["Pd", "4i", 0.2742, 0, 0.9123], ["In", "4i", 0.3201, 0, 0.2227]], "relaxed_in": "r²SCAN", "starting_structure": "a calculated one from the Alexandria database"}, "ground_state": {"method": "r²SCAN", "program": "dft", "energy_above_hull_meV_per_atom": 38, "magnetic_order": "none"}, "notes_on_the_results": {"notes": ["The free electrons' plasma energy is 5.02 eV (6.4 along b, 4.6 at 47° from c and 3.6 at 40° from a). The plasmon is given for light polarised in the direction in which the crystal conducts best. That polarisation's ε₁ first rises through zero at 6.86 eV, but with an ε₂ of 2.2 that is too damped to count as a plasmon. With such a loss a zero counts only if its width is under a fifth of its energy, and this one's width is 3.39 eV. The lowest zero that is sharp, or has little loss, is the plasmon at 10.34 eV.", "Up to 8 eV, the mean ε₂ of the transitions between bands has a local peak of 7.7 at 2.2 eV. For light polarised in the direction in which the crystal conducts best, the ε₂ of the transitions between bands is already over 1 at 0.3 eV, the lowest energy that is looked at, so no onset is given. A clear window, in which it stays under 1 just above the plasmon, is looked for only where the plasmon lies under 5 eV.", "At 633 nm, by axis, ε is −12 + 5.4i along b, −6.5 + 8.1i at 19° from c and 4.1 + 8.1i at 12° from a. Depending on the polarisation, the reflectance runs from 32 to 80%, a contrast of 48 points.", "The absorption of a small sphere of it in water has no strong, clear peak between 0.5 and 5 eV, but rises to 83 μm² per μm³ by 5 eV. The sphere's plasmon needs ε₁ near −3.5 and a small ε₂.", "From 1.65 eV to 4.51 eV, ε₁ is negative for one polarisation and positive for another, and that is the widest of several such stretches. But to count as hyperbolic it has to be larger in size than ε₂ in both, and no such range is 0.05 eV wide. Within that stretch it comes nearest at 1.96 eV, where ε is −12 + 5.4i along b and 4.1 + 8.1i at 12° from a."]}, "run_times": {"this_property": ["r²SCAN single point with independent-particle optics (9 atoms, 300 k-points, 160 bands, k·p interpolation between the k-points): 3.2 min on 4 vCPUs (AMD EPYC)."]}}